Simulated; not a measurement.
{"formula": "BaTaAsO6", "space_group": "P312", "property": "dielectric response", "method": {"name": "r²SCAN perturbation theory, at 0 K", "program": "dft", "known_error": "In our tests against measurements, in r²SCAN, electronic permittivities under 5, in transition metals' compounds, were typically 10% off (4 crystals), and static ones under 20 were 4% off (85, mostly measured at room temperature)."}, "notes": ["The indices and the reflectance, at normal incidence, hold well below the gap and above the vibrations, and the polarisability is by Clausius and Mossotti's relation. A single permittivity is a mean over directions, and the single index and the reflectance follow from the mean electronic permittivity. The principal indices are listed lowest first, and the birefringence is their spread.", "Tensors have x along a and y in the plane of a and b, and a Born tensor is that of the atom at its site's listed position, with a row for each direction of the field.", "The listed frequencies are harmonic, at Γ and transverse, with each degenerate set given once. Stability away from Γ wasn't calculated.", "The static permittivity is for a cell that keeps its shape, so it leaves out any part from a piezoelectric strain.", "The values leave out spin–orbit coupling.", "The remaining notes are on the crystal's structure and ground state.", "In a wide-gap oxide of Ti, V, Nb, Ta, Mo or W, the gap in r²SCAN is typically 0 to 15% below the measured edge of absorption, by our tests."], "values": {"static_permittivity": 13.7, "electronic_permittivity": 3.59, "ionic_permittivity": 10.1, "refractive_index": 1.9, "principal_refractive_indices": [1.747, 1.965, 1.965], "birefringence": 0.219, "reflectance_below_the_gap": 0.096, "electronic_polarisability_Å3_per_formula_unit": 14.6, "static_permittivity_tensor": [[14.5, 0, 0], [0, 14.5, 0], [0, 0, 12.2]], "electronic_permittivity_tensor": [[3.86, 0, 0], [0, 3.86, 0], [0, 0, 3.05]], "born_charges_e": [{"site": "Ba", "mean": 2.87, "tensor": [[2.51, 0, 0], [0, 2.51, 0], [0, 0, 3.61]]}, {"site": "Ta", "mean": 5.43, "tensor": [[6.38, 0, 0], [0, 6.38, 0], [0, 0, 3.55]]}, {"site": "As", "mean": 4.49, "tensor": [[5.45, 0, 0], [0, 5.45, 0], [0, 0, 2.55]]}, {"site": "O", "mean": -2.13, "tensor": [[-1.59, 0.32, -0.5], [0.2, -3.19, 0.25], [-0.53, 0.2, -1.62]]}], "infrared_active_frequencies_cm-1": [79, 91, 119, 208, 257, 267, 358, 460, 478, 542, 564, 622, 664], "permittivity_that_each_adds": [1.86, 1.86, 0.7, 0.06, 0.06, 1.94, 0.92, 1.97, 0.28, 0.27, 0.05, 0.16, 0.01], "other_optical_frequencies_cm-1": [291, 669, 767], "highest_polar_longitudinal_frequency_cm-1": 705}, "structure": {"cell": {"a": 5.161, "c": 5.735}, "sites": [["Ba", "1a", 0, 0, 0], ["Ta", "1d", "1/3", "2/3", 0.5], ["As", "1f", "2/3", "1/3", 0.5], ["O", "6l", 0.4017, 0.0203, 0.3137]], "relaxed_in": "r²SCAN", "starting_structure": "a calculated one from the Alexandria database"}, "ground_state": {"method": "r²SCAN", "program": "dft", "energy_above_hull_meV_per_atom": 70, "magnetic_order": "none"}, "notes_on_the_results": {"notes": ["Of the 10.1 that the ions add to the mean permittivity, 1.97 comes from the vibration at 460 cm⁻¹ (kinetic energy 86% O and 11% As), 1.94 from that at 267 cm⁻¹ (55% O and 36% Ta) and 1.86 from that at 91 cm⁻¹ (72% Ba and 15% Ta). The lowest vibration that adds 0.1 or more is at 79 cm⁻¹ (43% As, 26% O and 23% Ta), and adds 1.86. The polar vibrations' mean frequency, weighted by what each adds and taken over inverse squares, is 128 cm⁻¹.", "The lowest optical vibration's kinetic energy is 43% As, 26% O and 23% Ta, and the highest one's 100% O."]}, "run_times": {"this_property": ["r²SCAN DFPT Γ-point phonons, permittivity and Born charges with their ground state (9 atoms, 81 k-points, further k-points of its own for the field's response): 13 s on 16 vCPUs (Intel Xeon)."]}}